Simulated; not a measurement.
{"formula": "Tl2IrF6", "space_group": "P-3m1", "property": "electric field gradients and quadrupole couplings", "method": {"name": "r²SCAN", "program": "dft", "known_error": "These runs use the DFT code's usual PAW data, as the ground state did."}, "notes": ["The gradients are for atoms at rest. Vzz is the tensor's principal value of largest size. A coupling is the size of eQVzz/h, for the isotope's tabulated quadrupole moment Q (Stone, IAEA, INDC(NDS)-0833, 2021).", "Spin–orbit coupling is left out, which can move the gradients at and beside Tl and Ir. In our tests it moved some heavy elements' by next to nothing, and Bi's in Bi₂Se₃ by over half.", "We haven't compared a gradient at Tl with measurement, so the known error doesn't cover it.", "The gradients are those of the magnetic state, whose order, uneven filling of the orbitals or slight distortion can give a site a gradient or an asymmetry that the structure's symmetry forbids. Where it makes a site's atoms differ, the largest is given. An NQR line leaves out the hyperfine field of that order, which would split it.", "The gradient at Ir depends on how its open d shell is filled, which spin–orbit coupling, left out here, can change. In our tests on four salts of Fe with nearly degenerate d orbitals, the splittings were mostly 1.6 to 3 times too large.", "The remaining notes are on the crystal's structure and ground state.", "The magnetic orders were compared without spin–orbit coupling, which is strong on Ir, and can change which is lowest.", "r²SCAN can choose the wrong magnetic order, or give one to a crystal that really has none."], "caution": "The crystal's structure or ground state is in some doubt; see the notes after the results.", "values": {"sites": {"Tl": {"Vzz_1e21_V_per_m2": 1.69, "asymmetry": 0.0}, "Ir": {"Vzz_1e21_V_per_m2": 43.6, "asymmetry": 0.0, "Vzz_axis": "along c", "isotope": "191Ir", "quadrupole_coupling_size_MHz": 860, "highest_NQR_line_MHz": 430}, "F": {"Vzz_1e21_V_per_m2": 16.4, "asymmetry": 0.17}}}, "structure": {"cell": {"a": 5.969, "c": 4.771}, "sites": [["Tl", "2d", "1/3", "2/3", 0.2916], ["Ir", "1a", 0, 0, 0], ["F", "6i", 0.1577, 0.8423, 0.7758]], "relaxed_in": "r²SCAN", "starting_structure": "a calculated one, made by putting other elements into a structure from the Materials Project or the Crystallography Open Database and relaxing it with the learned potential PET-OMat"}, "ground_state": {"method": "r²SCAN", "program": "dft", "energy_above_hull_meV_per_atom": 0, "magnetic_order": "antiferromagnetic"}, "notes_on_the_results": {"notes": ["By Löwdin's projections in the DFT code, Ir's d orbitals hold 6.74 electrons, and dxy + dx²−y² − (dxz + dyz)/2 − dz² is +0.46, with z along the axis of Vzz. These counts move charge from anions to cations, so they compare only between sites with like neighbours, and to about 0.03 electron. A positive imbalance makes Vzz more positive, but uneven p orbitals, which aren't counted, often outweigh it.", "The gradient at Ir is less sure than the known error says.", "The remaining notes are on the crystal's structure and ground state.", "Without a U, the gap in r²SCAN of a compound with moments on an open d shell can be several times too narrow.", "We don't give the band gap with spin–orbit coupling, which is in doubt."]}, "run_times": {"this_property": ["r²SCAN single point with electric field gradients (18 atoms, 192 k-points, spin-polarised): 31 s on 16 vCPUs (Intel Xeon).", "r²SCAN single point (18 atoms, 192 k-points, spin-polarised): 58 s on 16 vCPUs (Intel Xeon).", "Together these used 24 vCPU-minutes."]}}